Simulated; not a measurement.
{"formula": "Sc3As2S", "space_group": "P-3m1", "property": "surface energy and work function", "of": {"face": "(1 0 -1 0)", "termination": "Sc (out of ScAs), with As (out of ScAs) at 1.10 Å and ScS at 2.20 Å beneath it as cut"}, "method": {"name": "r²SCAN on a slab", "program": "dft", "known_error": "In our r²SCAN tests, work functions were 0.2 eV too low on average and up to 0.7 (37 faces of 16 crystals), and five elements' mean surface energies within 21% of measurement; compounds' are untested."}, "notes": ["The surface stress is rough: in our test on one face of a metal, it went from 0.8 to 1.9 N/m with the mesh and the thickness.", "The cut isn't flat, but goes round some atoms.", "The cut breaks 11.2 Sc–As (2.68 to 2.72 Å) and 11.2 Sc–S (2.69 Å) bonds per nm², for the two new faces together.", "The slab is bare and stoichiometric. A learned potential (PET-OMat) chose its cut and starting positions, from which r²SCAN relaxed it. A reconstruction may have been missed, and no other thickness was tried."], "structure": {"cell": {"a": 3.813, "c": 9.339}, "sites": [["Sc", "1a", 0, 0, 0], ["Sc", "2d", "1/3", "2/3", 0.3345], ["As", "2d", "1/3", "2/3", 0.8293], ["S", "1b", 0, 0, 0.5]], "relaxed_in": "r²SCAN", "starting_structure": "a calculated one from the Open Quantum Materials Database", "slab": {"atoms": 30, "thickness_A": 16.5, "surface_cell": {"a": 3.81, "b": 9.34, "gamma": 90.0}}}, "values": {"surface_energy_J_per_m2": 1.38, "work_function_eV": 2.7, "tensile_surface_stress_averaged_over_directions_N_per_m": -0.3, "outer_atoms_move_out_from_slab_middle_A": {"Sc": -0.51}}, "ground_state": {"method": "r²SCAN", "program": "dft", "energy_above_hull_meV_per_atom": 12, "magnetic_order": "none"}, "notes_on_the_results": {"notes": ["The remaining notes are on the crystal's structure and ground state.", "The crystal lies 12 meV per atom above another structure of this formula, one from OQMD in space group Immm."]}, "run_times": {"this_property": ["The learned potential PET-OMat, first guess at the structure, which DFT may not use (6 atoms): 9 s on 4 vCPUs (AMD EPYC).", "The learned potential PET-OMat, screening and relaxations of candidate slabs, 3 runs (at most 112 atoms): from 20 s (1 face) to 2.9 min (14 faces) on 16 vCPUs (AMD EPYC), summing to 3.9 min.", "r²SCAN relaxation in a fixed cell, 3 runs (cell with vacuum): from 29 s (24 atoms, 60 k-points, 5 steps) to 68 s (30 atoms, 40 k-points, 5 steps) on 16 vCPUs, summing to 2.6 min.", "r²SCAN single point, 4 runs: from 30 s (24 atoms, 135 k-points, cell with vacuum) to 69 s (30 atoms, 90 k-points, cell with vacuum) on 16 vCPUs, summing to 3.4 min.", "r²SCAN single point, 2 runs (6 atoms): 72 s (1,800 k-points) and 78 s (1,875 k-points) on 4 vCPUs (AMD EPYC).", "Together these used 2.8 vCPU-hours.", "These runs were for 3 cuts of its faces together."]}}